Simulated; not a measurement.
{"series": "Ag through sheets with no defect", "what_changes": "the sheet", "about": "These values are gathered from the members' own records, and the series may have further members that aren't given here. A pair of members is compared in the methods that have both. The methods disagree on it if two put it in opposite orders, each by more than any stated margin, and it's otherwise too close to tell if one is within that margin. Signs are counted likewise. A percentage is null where the mean size is within the margin. Agreement between methods doesn't show that they're right.", "quantities": [{"quantity": "the barrier for one neutral atom to pass through, from where it lands on the upper face (0 where it falls into the opening; a low one can hide a deep trap, as it leaves out the energy to get away), in eV", "methods_and_checks": ["Plane-wave PAW DFT in our DFT code, on a neutral, free-standing sheet. r²SCAN+rVV10 (in TaS₂ and NbS₂, rev-vdW-DF2) relaxed the minima and paths, which the learned potential PET-MAD-S 1.6 proposed, and the other functionals are single points at its structures. The barriers are unchecked, as we found no measured one for a metal's passage through a known opening. Against related measurements, mostly on supported sheets or bulk crystals, r²SCAN+rVV10 missed two of our marks. Taking a top under the free atom's energy plus 0.3 eV as passable, it gave 4 of 5 reported outcomes (3 of them inferred with DFT's help), but not the only one that was blocked, Au at bilayer silica. For K on graphene it gave a binding 46% (0.46 eV) stronger, and a height just over 7% lower, than those on graphite, against marks of 25% and 7%. It met our marks on 6 bond lengths in graphene's holes (1.2% off on average; 4 are EXAFS fits of N-doped carbon powders) and on adatoms' sites and magnetism (5 of 6 right, but not Co's site). The search can miss a lower path or minimum. A second one, with other random starts and twice the effort, moved 5 of 58 random cases' barriers by over 0.1 eV: one down by 0.4 eV (53%), and four up by 8 to 14%. Another learned potential led DFT to a barrier over 0.1 eV lower in 2 of 27 (by 4 to 5%), and to such a deeper minimum in 1 of 28 (by 7% of its binding). Cells about twice as large moved 10 barriers by 0.05 eV on average (1.5% of their mean, but 45% of the smallest), and their binding energies by up to 7%, though the cases that depend most on the k-mesh weren't among them. In 4 cases VASP, on the same structures, differed by up to 0.02 eV in the barrier (at most 8%) and up to 0.13 eV in the binding energy (29% of that one)."], "members": [{"member": "graphene", "r²SCAN+rVV10": 11.24, "HSE06+rVV10": 12.07, "rev-vdW-DF2": 10.77, "RPBE": 10.78}, {"member": "hexagonal bilayer SiO₂", "r²SCAN+rVV10": 0.5, "HSE06+rVV10": 0.66, "rev-vdW-DF2": 0.66, "RPBE": 1.16}, {"member": "monolayer 1H-MoSe₂", "r²SCAN+rVV10": 4.03, "HSE06+rVV10": 3.77, "rev-vdW-DF2": 4.17, "RPBE": 4.73}, {"member": "monolayer 1H-MoS₂", "r²SCAN+rVV10": 6.35, "HSE06+rVV10": 6.03, "rev-vdW-DF2": 6.41, "RPBE": 7.0}, {"member": "monolayer 1H-TaS₂", "rev-vdW-DF2": 4.22, "r²SCAN+rVV10": 4.5, "RPBE": 4.26}, {"member": "monolayer 1H-WSe₂", "r²SCAN+rVV10": 4.56, "HSE06+rVV10": 4.52, "rev-vdW-DF2": 4.74, "RPBE": 5.38}, {"member": "monolayer 1H-WS₂", "r²SCAN+rVV10": 7.3, "HSE06+rVV10": 7.22, "rev-vdW-DF2": 7.4, "RPBE": 8.09}, {"member": "monolayer 1T-HfSe₂", "note": "The finer k-mesh moved r²SCAN+rVV10's barrier from 2.04 to 2.53 eV, so it probably depends on the cell's size too. On that mesh the guest leaves a band partly filled, which at this coverage costs an energy that a lone atom wouldn't pay.", "r²SCAN+rVV10": 2.53, "HSE06+rVV10": 2.68, "rev-vdW-DF2": 2.14, "RPBE": 2.41}, {"member": "monolayer 1T-HfS₂", "note": "The finer k-mesh moved r²SCAN+rVV10's barrier from 3.03 to 3.38 eV, so it probably depends on the cell's size too. On that mesh the guest leaves a band partly filled, which at this coverage costs an energy that a lone atom wouldn't pay.", "r²SCAN+rVV10": 3.38, "HSE06+rVV10": 3.54, "rev-vdW-DF2": 3.07, "RPBE": 3.36}, {"member": "monolayer 1T-PtS₂", "note": "The highest hop stays outside the sheet, on one face, so the crossing itself is easier than the barrier.", "r²SCAN+rVV10": 3.13, "HSE06+rVV10": 3.56, "rev-vdW-DF2": 2.91, "RPBE": 2.87}, {"member": "monolayer 1T-SnS₂", "r²SCAN+rVV10": 2.78, "HSE06+rVV10": 2.86, "rev-vdW-DF2": 2.52, "RPBE": 2.65}, {"member": "monolayer 1T-TiS₂", "r²SCAN+rVV10": 2.87, "HSE06+rVV10": 2.85, "rev-vdW-DF2": 2.69, "RPBE": 2.82}, {"member": "monolayer 1T-ZrS₂", "note": "The finer k-mesh moved r²SCAN+rVV10's barrier from 2.68 to 2.95 eV, so it probably depends on the cell's size too. On that mesh the guest leaves a band partly filled, which at this coverage costs an energy that a lone atom wouldn't pay.", "r²SCAN+rVV10": 2.95, "HSE06+rVV10": 2.99, "rev-vdW-DF2": 2.68, "RPBE": 2.8}, {"member": "monolayer GaS", "r²SCAN+rVV10": 1.16, "HSE06+rVV10": 1.21, "rev-vdW-DF2": 1.35, "RPBE": 1.66}, {"member": "monolayer GaSe", "r²SCAN+rVV10": 1.2, "HSE06+rVV10": 1.32, "rev-vdW-DF2": 1.36, "RPBE": 1.68}, {"member": "monolayer InSe", "r²SCAN+rVV10": 0.75, "HSE06+rVV10": 0.88, "rev-vdW-DF2": 0.83, "RPBE": 1.2}, {"member": "monolayer h-BN", "r²SCAN+rVV10": 8.79, "HSE06+rVV10": 9.32, "rev-vdW-DF2": 8.56, "RPBE": 8.45}], "agreement": {"margin": 0.1, "all methods": {"on_each_member's_sign": {"agree": 17, "disagree": 0}, "on_each_pair's_order": {"agree": 127, "disagree": 1, "too_close_to_tell": 8}}, "rev-vdW-DF2 against r²SCAN+rVV10": {"on_each_member's_sign": {"agree": 17, "disagree": 0}, "on_each_pair's_order": {"agree": 131, "disagree": 0, "too_close_to_tell": 5}, "mean_difference": -0.0906, "mean_absolute_difference_as_percent_of_the_mean_size": 5.4, "mean_absolute_difference_in_changes_between_members_as_percent_of_their_mean_size": 8.1}, "RPBE against r²SCAN+rVV10": {"on_each_member's_sign": {"agree": 17, "disagree": 0}, "on_each_pair's_order": {"agree": 128, "disagree": 1, "too_close_to_tell": 7}, "mean_difference": 0.193, "mean_absolute_difference_as_percent_of_the_mean_size": 10.0, "mean_absolute_difference_in_changes_between_members_as_percent_of_their_mean_size": 15.9}, "HSE06+rVV10 against r²SCAN+rVV10": {"on_each_member's_sign": {"agree": 16, "disagree": 0}, "on_each_pair's_order": {"agree": 116, "disagree": 0, "too_close_to_tell": 4}, "mean_difference": 0.123, "mean_absolute_difference_as_percent_of_the_mean_size": 5.4, "mean_absolute_difference_in_changes_between_members_as_percent_of_their_mean_size": 9.2}}}, {"quantity": "the atom's binding energy in the deepest minimum that was found at the opening with the sheet's atoms in their places, from the free atom (positive where it binds), in eV", "methods_and_checks": ["Plane-wave PAW DFT in our DFT code, on a neutral, free-standing sheet. r²SCAN+rVV10 (in TaS₂ and NbS₂, rev-vdW-DF2) relaxed the minima and paths, which the learned potential PET-MAD-S 1.6 proposed, and the other functionals are single points at its structures. The barriers are unchecked, as we found no measured one for a metal's passage through a known opening. Against related measurements, mostly on supported sheets or bulk crystals, r²SCAN+rVV10 missed two of our marks. Taking a top under the free atom's energy plus 0.3 eV as passable, it gave 4 of 5 reported outcomes (3 of them inferred with DFT's help), but not the only one that was blocked, Au at bilayer silica. For K on graphene it gave a binding 46% (0.46 eV) stronger, and a height just over 7% lower, than those on graphite, against marks of 25% and 7%. It met our marks on 6 bond lengths in graphene's holes (1.2% off on average; 4 are EXAFS fits of N-doped carbon powders) and on adatoms' sites and magnetism (5 of 6 right, but not Co's site). The search can miss a lower path or minimum. A second one, with other random starts and twice the effort, moved 5 of 58 random cases' barriers by over 0.1 eV: one down by 0.4 eV (53%), and four up by 8 to 14%. Another learned potential led DFT to a barrier over 0.1 eV lower in 2 of 27 (by 4 to 5%), and to such a deeper minimum in 1 of 28 (by 7% of its binding). Cells about twice as large moved 10 barriers by 0.05 eV on average (1.5% of their mean, but 45% of the smallest), and their binding energies by up to 7%, though the cases that depend most on the k-mesh weren't among them. In 4 cases VASP, on the same structures, differed by up to 0.02 eV in the barrier (at most 8%) and up to 0.13 eV in the binding energy (29% of that one)."], "members": [{"member": "graphene", "r²SCAN+rVV10": 0.28, "HSE06+rVV10": 0.18, "rev-vdW-DF2": 0.16, "RPBE": -0.24}, {"member": "hexagonal bilayer SiO₂", "r²SCAN+rVV10": 0.42, "HSE06+rVV10": 0.1, "rev-vdW-DF2": 0.07, "RPBE": -0.93}, {"member": "monolayer 1H-MoSe₂", "r²SCAN+rVV10": 0.84, "HSE06+rVV10": 0.73, "rev-vdW-DF2": 0.69, "RPBE": 0.16}, {"member": "monolayer 1H-MoS₂", "r²SCAN+rVV10": 0.87, "HSE06+rVV10": 0.72, "rev-vdW-DF2": 0.71, "RPBE": 0.16}, {"member": "monolayer 1H-TaS₂", "rev-vdW-DF2": 2.03, "RPBE": 1.35}, {"member": "monolayer 1H-WSe₂", "r²SCAN+rVV10": 0.71, "HSE06+rVV10": 0.6, "rev-vdW-DF2": 0.58, "RPBE": 0.07}, {"member": "monolayer 1H-WS₂", "r²SCAN+rVV10": 0.7, "HSE06+rVV10": 0.57, "rev-vdW-DF2": 0.58, "RPBE": 0.03}, {"member": "monolayer 1T-HfSe₂", "note": "The finer k-mesh moved r²SCAN+rVV10's barrier from 2.04 to 2.53 eV, so it probably depends on the cell's size too. On that mesh the guest leaves a band partly filled, which at this coverage costs an energy that a lone atom wouldn't pay.", "r²SCAN+rVV10": 1.5, "HSE06+rVV10": 1.42, "rev-vdW-DF2": 1.32, "RPBE": 0.74}, {"member": "monolayer 1T-HfS₂", "note": "The finer k-mesh moved r²SCAN+rVV10's barrier from 3.03 to 3.38 eV, so it probably depends on the cell's size too. On that mesh the guest leaves a band partly filled, which at this coverage costs an energy that a lone atom wouldn't pay.", "r²SCAN+rVV10": 1.46, "HSE06+rVV10": 1.33, "rev-vdW-DF2": 1.27, "RPBE": 0.69}, {"member": "monolayer 1T-PtS₂", "r²SCAN+rVV10": 1.39, "HSE06+rVV10": 1.2, "rev-vdW-DF2": 1.12, "RPBE": 0.52}, {"member": "monolayer 1T-SnS₂", "r²SCAN+rVV10": 1.71, "HSE06+rVV10": 1.53, "rev-vdW-DF2": 1.58, "RPBE": 0.91}, {"member": "monolayer 1T-TiS₂", "r²SCAN+rVV10": 2.16, "HSE06+rVV10": 1.88, "rev-vdW-DF2": 1.88, "RPBE": 1.3}, {"member": "monolayer 1T-ZrS₂", "note": "The finer k-mesh moved r²SCAN+rVV10's barrier from 2.68 to 2.95 eV, so it probably depends on the cell's size too. On that mesh the guest leaves a band partly filled, which at this coverage costs an energy that a lone atom wouldn't pay.", "r²SCAN+rVV10": 1.73, "HSE06+rVV10": 1.56, "rev-vdW-DF2": 1.49, "RPBE": 0.87}, {"member": "monolayer GaS", "r²SCAN+rVV10": 0.53, "HSE06+rVV10": 0.39, "rev-vdW-DF2": 0.47, "RPBE": -0.07}, {"member": "monolayer GaSe", "r²SCAN+rVV10": 0.64, "HSE06+rVV10": 0.53, "rev-vdW-DF2": 0.6, "RPBE": 0.05}, {"member": "monolayer InSe", "r²SCAN+rVV10": 1.04, "HSE06+rVV10": 0.77, "rev-vdW-DF2": 0.76, "RPBE": -0.12}, {"member": "monolayer h-BN", "r²SCAN+rVV10": 0.29, "HSE06+rVV10": 0.18, "rev-vdW-DF2": 0.18, "RPBE": -0.22}]}]}